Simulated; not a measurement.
{"formula": "Na2MoO4", "space_group": "Fd-3m", "property": "relaxed structure and ground state", "method": {"name": "optB88-vdW", "program": "VASP 6.6.1", "in_general": "The crystal is relaxed with density functional theory in VASP, a plane-wave PAW code, using optB88-vdW, a nonlocal van der Waals functional, with spin. DFT starts from a learned potential's guess (PET-MAD or PET-OMat) where that lies near the starting structure, and from the starting structure too where the guess goes far. A few collinear magnetic orders are tried wherever a moment survives, and the relaxation keeps the starting symmetry unless such an order lowers it. All this is at 0 K, for perfectly ordered crystals, without zero-point energy, spin–orbit coupling or a Hubbard U. VASP gives the energies, forces and stresses, and our own optimiser moves the atoms and the cell, with the stress corrected for the finite cutoff."}, "values": {"volume_Å3_per_atom": 13.5, "density_g_per_cm3": 3.62, "formation_energy_eV_per_atom": -2.298, "band_gap_eV": 4.33, "least_direct_gap_eV": 4.34, "magnetic_order": "none"}, "structure": {"origin_choice": 2, "cell": {"a": 9.11}, "sites": [["Na", "16c", 0, 0, 0], ["Mo", "8b", 0.375, 0.375, 0.375], ["O", "32e", 0.2617, 0.2617, 0.2617]], "relaxed_in": "optB88-vdW", "starting_structure": "a measured one from the Crystallography Open Database", "before_relaxation": {"space_group": "Fd-3m", "origin_choice": 2, "cell": {"a": 9.109}, "sites": [["Na", "16c", 0, 0, 0], ["Mo", "8b", 0.375, 0.375, 0.375], ["O", "32e", 0.2627, 0.2627, 0.2627]]}}, "measured": ["Measured at 298 K: a = 9.109 Å (Fortes, Acta Crystallographica E, 2015; COD 2240655). The relaxed volume is the same. In the measured cell, the relaxed fractional coordinates put every atom within 0.02 Å of its measured place."], "notes_on_the_results": {"notes": ["Relaxed Na₂MoO₄: space group Fd-3m, 14 atoms in the primitive cell, 13.50 Å³ per atom, 3.62 g/cm³", "Neighbours: Na has 6 O at 2.39 Å [NaO₆ octahedron, angles 85 to 95°]. Mo has 4 O at 1.79 Å [MoO₄ tetrahedron]. O has 1 Mo at 1.79 Å and 3 Na at 2.39 Å. The shortest Na–Na distance is 3.22 Å, Na–Mo 3.78 Å and Mo–Mo 3.94 Å.", "Formation energy: −2.298 eV per atom, from bcc Na (space group Im-3m), bcc Mo (space group Im-3m) and O₂ molecules.", "Magnetism: no moments survive from a start with parallel spins.", "Band gap (optB88-vdW): 4.33 eV, indirect, from Γ to a point near k = (0.49, 0, 0). The least direct gap is 4.34 eV, at Γ. Here k is in the reciprocal axes of the conventional cell."]}, "run_times": {"this_calculation": ["VASP, optB88-vdW single point, 2 runs (14 atoms): 27 s (3×3×3 k-mesh, spin-polarised, light settings) and 34 s (5×5×5 k-mesh) on 16 vCPUs (AMD EPYC).", "The learned potential PET-OMat, finite-difference Hessian to precondition DFT's relaxation (14 atoms): 10 s on 4 vCPUs (AMD EPYC).", "VASP, optB88-vdW relaxation (14 atoms, 3×3×3 k-mesh, 3 steps): 55 s on 16 vCPUs (AMD EPYC).", "VASP, optB88-vdW single point with band energies (14 atoms, 4×4×4 k-mesh, bands at 41 k-points): 98 s on 16 vCPUs (AMD EPYC).", "Together these used 58 vCPU-minutes."]}}